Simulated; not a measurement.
{"formula": "CsAgHfCl6", "space_group": "P-31c", "property": "spin–orbit splittings at the band edges", "method": {"name": "r²SCAN with spin–orbit coupling", "program": "dft", "known_error": "In our tests on 11 semiconductors with no atom heavier than tellurium, r²SCAN's split-off energies were typically 5% under the measured ones (in Carrier and Wei, arXiv:cond-mat/0403409), while its gaps are usually too narrow, and its spin splittings have had only one test against measurement (Sakano et al., arXiv:1205.3005)."}, "notes": ["The bands, and so the gap, were made self-consistent with spin–orbit coupling, with no atom moved.", "The crystal has an inversion, which with time reversal keeps every level twofold, so no band's spins are split.", "The remaining notes are on the crystal's structure and ground state.", "r²SCAN+rVV10 puts Cu's and Ag's filled d levels too high, so such a compound's gap is typically 1 to 2 eV too narrow, and can close."], "values": {"r²SCAN_gap_without_the_coupling_eV": 3.29, "r²SCAN_gap_with_the_coupling_eV": 3.21, "valence_top_at": "Γ", "conduction_bottom_at": "Γ", "valence_spin_splitting_meV": 0, "valence_spin_splitting_coefficient_α_eV_Å": 0, "conduction_spin_splitting_meV": 0, "conduction_spin_splitting_coefficient_α_eV_Å": 0}, "structure": {"cell": {"a": 6.801, "c": 15.08}, "sites": [["Cs", "2b", 0, 0, 0], ["Ag", "2c", "1/3", "2/3", 0.25], ["Hf", "2d", "2/3", "1/3", 0.25], ["Cl", "12i", 0.0313, 0.3831, 0.6547]], "relaxed_in": "r²SCAN+rVV10", "starting_structure": "a calculated one from the Alexandria database"}, "ground_state": {"method": "r²SCAN+rVV10", "program": "dft", "energy_above_hull_meV_per_atom": 63, "magnetic_order": "none"}, "notes_on_the_results": {"notes": ["Without the coupling, neither edge is a threefold level that lies clear of the other bands, so no split-off energy is given."]}, "run_times": {"this_property": ["r²SCAN single point, 2 runs (18 atoms): 19 s (32 k-points) and 37 s (75 k-points) on 4 vCPUs (Intel Xeon).", "r²SCAN single point with band energies (18 atoms, 32 k-points, bands at 28 k-points): 13 s on 16 vCPUs (Intel Xeon).", "r²SCAN single point with band energies (18 atoms, 32 k-points, bands at 3 k-points): 21 s on 4 vCPUs (Intel Xeon).", "r²SCAN+SOC single point with band energies (18 atoms, 32 k-points, with a search for the band edges over many further k-points): 27 s on 16 vCPUs (Intel Xeon).", "Together these used 16 vCPU-minutes."]}}